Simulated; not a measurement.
{"formula": "Ni2ZrSn", "space_group": "Fm-3m", "property": "electron–phonon coupling and superconductivity", "method": {"name": "Harmonic phonons and their coupling to the electrons by linear response in PBEsol, with spin–orbit coupling, and then the isotropic Eliashberg equations, with an assumed μ* of 0.13, the conventional value (arXiv:cond-mat/9604124), which we take at the phonons' root mean square energy", "program": "dft", "known_error": "In our tests on 11 heavy superconductors it gave 0.4 to 3.4 times the measured transition temperatures, and typically 0.8 times."}, "notes": ["The mesh of phonons stands for a supercell 13 Å wide. The electrons' smearing of 0.4 eV, with which the phonons were calculated, can hide a weak charge-density wave. For the sums over the Fermi surface, the phonons and their coupling were interpolated onto a much denser mesh.", "In our test, V and two compounds of Ni got three to five times their measured transitions, and other crystals that are rich in V, Cr or Ni may too.", "Our own script gets the gap at 0 K, which is Δ and not 2Δ, from the isotropic transition by Mitrović's fit, the coherence length from that gap, and the penetration depth from λ and the plasma energy, as means over directions for a crystal without defects.", "It's in PBEsol since we don't run r²SCAN's linear response with spin–orbit coupling.", "The remaining notes are on the crystal's structure and ground state.", "A real form can lie above another if it is made at high pressure or temperature. DFT can also misrank two forms, as r²SCAN puts rutile above anatase, and hcp Co above bcc."], "caution": "Some of these results are doubtful; see the notes after them.", "values": {"electron_phonon_coupling_lambda": 0.73, "lambda_by_the_element_that_moves": {"Ni": 0.51, "Zr": 0.08, "Sn": 0.14}, "three_lowest_branches_share_of_lambda_percent": 73, "most_strongly_coupled_share_of_the_zone_that_gives_half_of_lambda_percent": 36, "superconducting_temperature_K": 2.6, "superconducting_temperature_at_other_mu_star_K": {"0.10": 3.5, "0.16": 1.9}, "superconducting_temperature_anisotropic_K": 2.6, "superconducting_temperature_by_mcmillans_formula_K": 2.9, "superconducting_temperature_by_allen_and_dynes_formula_K": 3.0, "superconducting_gap_meV": 0.41, "gap_spread_percent": 51, "london_penetration_depth_nm": 66, "coherence_length_nm": 120, "sommerfeld_coefficient_with_phonon_enhancement_mJ_per_K2_per_mol_of_formula_units": 8.4, "states_of_both_spins_at_fermi_level_per_eV_per_atom": 0.51, "plasma_energy_eV": 3.9, "root_mean_square_fermi_speed_1e6_m_per_s": 0.42, "coupling_weighted_logarithmic_mean_phonon_energy_meV": 8.1, "coupling_weighted_root_mean_square_phonon_energy_meV": 11, "lambda_times_mean_square_phonon_energy_meV2": 85, "phonon_energy_below_which_half_of_lambda_lies_meV": 7.7, "highest_phonon_energy_meV": 27}, "measured": ["Measured: Sommerfeld coefficient 2.09 mJ/(K²·mol of atoms) (Heusler)."], "structure": {"cell": {"a": 6.264}, "sites": [["Ni", "8c", 0.25, 0.25, 0.25], ["Zr", "4a", 0, 0, 0], ["Sn", "4b", 0.5, 0.5, 0.5]], "relaxed_in": "r²SCAN", "starting_structure": "a measured one from the Crystallography Open Database"}, "ground_state": {"method": "r²SCAN", "program": "dft", "energy_above_hull_meV_per_atom": 76, "magnetic_order": "none"}, "notes_on_the_results": {"notes": ["The values aren't for the structure given, but for the one to which it relaxes again in PBEsol without spin–orbit coupling, where its volume is 1.7% smaller.", "The anisotropic transition temperature is from equations that let the gap vary over the Fermi surface, and follow the density of states away from the Fermi level. At a quarter of that temperature, the middle 90% of the states at the Fermi level have gaps of 0.26 to 0.47 meV, a spread of 51% of their mean.", "With an eighth of the points on the mesh for the Fermi surface, λ comes out within 1%, and the transition within 0.1 K. The full mesh's density of states is within 3% of the converged one. The phonons' own mesh wasn't refined. The phonons were calculated directly at none of the wavevectors that would double the primitive cell, so an instability there could be missed.", "The remaining notes are on the crystal's structure and ground state.", "Another structure of this formula, one from Alexandria in space group P6_3/mmc, lies 31 meV per atom below the crystal."]}, "run_times": {"this_property": ["PBEsol single point (4 atoms, 5×5×5 k-mesh): 2 s on 4 vCPUs (Intel Xeon).", "PBEsol relaxation, 2 runs (4 atoms): 8 s (9×9×9 k-mesh, 5 steps) and 13 s (15×15×15 k-mesh, 4 steps) on 4 vCPUs (Intel Xeon).", "PBEsol+SOC DFPT electron–phonon coupling with its ground state, Boltzmann resistivity and Eliashberg equations (4 atoms, 9×9×9 k-mesh, 3×3×3 q-mesh, 22×22×22 fine k- and q-mesh): 25 min on 60 vCPUs (Intel Xeon).", "Together these used 25 vCPU-hours."]}}